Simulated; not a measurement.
{"formula": "LiMnF4·H2O", "space_group": "Pnma", "property": "phonon spectrum", "method": {"name": "harmonic phonons by finite displacements in r²SCAN+U", "program": "The DFT code for the forces and phonopy 4.13 for the interpolation, with our own scripts for the force constants and sums", "known_error": "In our tests of r²SCAN on magnetic insulators, mostly with a U, the highest optical frequency at Γ, without any longitudinal shift, was typically 1% from the measured one and at worst 35% (17 crystals), and the entropy, which lacks the spins' part, up to 22% too low (4)."}, "notes": ["The force constants are from frozen waves at 8 distinct wavevectors, on a superlattice that is at least 10 Å across.", "The LO–TO splitting is from Born charges and ε∞ found by perturbation theory with PBEsol+U, on the crystal as relaxed in PBEsol+U, with a U of 3.9 eV on Mn, so the longitudinal modes and the highest frequency are less sure than the rest.", "The optical frequencies at Γ are without the shift of the longitudinal modes.", "The sums over the modes are given whether or not the crystal survives to each temperature, and leave out anharmonicity, thermal expansion and the spins' part.", "An instability between the calculated wavevectors could be missed, as could a weak one to a uniform strain.", "The Debye temperature is that of a Debye spectrum with the same mean frequency, and can lie far from the usual one, which rests on the sound waves.", "The dispersion's lines are in the reciprocal axes of the conventional cell, and run from Γ up to the wave that doubles the primitive cell. A point with * is interpolated, which is least sure for the lowest branches, and can make a real mode imaginary. At ζ = 0 the longitudinal modes have their shift for that direction. Only the lowest and the highest modes are listed, and … stands for the rest.", "Wavevectors q are in the reciprocal axes of the conventional cell.", "The remaining notes are on the crystal's structure and ground state.", "In our tests on five chlorides and bromides, the gap in r²SCAN with a U was up to 1.5 eV too narrow. We have tested no fluoride, whose gap may be several eV too narrow.", "r²SCAN+U can choose the wrong magnetic order, or give one to a crystal that really has none."], "caution": "The crystal's structure or ground state is in some doubt; see the notes after the results.", "structure": {"cell": {"a": 5.321, "b": 12.256, "c": 5.422}, "sites": [["Li", "4c", 0.2084, 0.25, 0.2694], ["Mn", "4a", 0, 0, 0], ["O", "4c", 0.4503, 0.25, 0.9565], ["H", "8d", 0.1029, 0.6864, 0.3642], ["F", "8d", 0.0364, 0.6407, 0.8885], ["F", "8d", 0.2198, 0.544, 0.3163]], "relaxed_in": "r²SCAN+U (U = 1.7 eV on Mn)", "starting_structure": "a calculated one from the Materials Project"}, "values": {"has_imaginary_modes": false, "highest_frequency_cm-1": 3759, "optical_frequencies_at_gamma_cm-1": [60, 67, 79, 87, 107, 120, 122, 127, 132, 135, 139, 140, 144, 152, 156, 157, 158, 163, 165, 169, 172, 180, 181, 182, 184, 187, 187, 194, 195, 200, 206, 215, 217, 219, 220, 221, 225, 232, 241, 242, 244, 247, 247, 256, 262, 264, 270, 278, 284, 286, 291, 304, 305, 310, 312, 315, 316, 332, 333, 335, 346, 359, 362, 380, 388, 419, 442, 475, 483, 496, 503, 511, 516, 517, 520, 545, 546, 548, 548, 550, 558, 560, 575, 580, 580, 603, 633, 634, 668, 675, 677, 693, 696, 1609, 1610, 1622, 1622, 3654, 3655, 3663, 3664, 3716, 3717, 3721, 3749], "highest_longitudinal_frequency_at_gamma_cm-1": 3759, "frequencies_at_zone_boundary_cm-1": {"q = (0, 1/2, 0)": [37, 37, 44, 44, 84, 84, 85, 85, 120, 120, 123, 123, 138, 138, 141, 141, 155, 155, 157, 157, 167, 167, 173, 173, 177, 177, 180, 180, 186, 186, 200, 200, 207, 207, 213, 213, 225, 225, 227, 227, 230, 230, 238, 238, 252, 252, 259, 259, 274, 274, 276, 276, 296, 296, 302, 302, 315, 315, 324, 324, 332, 332, 340, 340, 361, 361, 385, 385, 433, 433, 488, 488, 503, 503, 516, 516, 530, 530, 547, 547, 547, 547, 554, 554, 572, 572, 595, 595, 627, 627, 672, 672, 688, 688, 693, 693, 1609, 1609, 1622, 1622, 3655, 3655, 3663, 3663, 3717, 3717, 3750, 3750], "q = (0, 1/2, 1/2)": [60, 60, 91, 91, 101, 101, 104, 104, 115, 115, 116, 116, 140, 140, 149, 149, 150, 150, 156, 156, 159, 159, 172, 172, 175, 175, 180, 180, 195, 195, 200, 200, 202, 202, 205, 205, 223, 223, 232, 232, 242, 242, 244, 244, 263, 263, 273, 273, 275, 275, 283, 283, 292, 292, 295, 295, 302, 302, 310, 310, 318, 318, 340, 340, 397, 397, 408, 408, 409, 409, 480, 480, 486, 486, 511, 511, 513, 513, 523, 523, 549, 549, 589, 589, 598, 598, 601, 601, 612, 612, 622, 622, 688, 688, 700, 700, 1614, 1614, 1621, 1621, 3658, 3658, 3660, 3660, 3717, 3717, 3727, 3727], "q = (1/2, 0, 0)": [77, 77, 98, 98, 107, 107, 114, 114, 115, 115, 119, 119, 130, 130, 140, 140, 158, 158, 164, 164, 167, 167, 172, 172, 175, 175, 177, 177, 185, 185, 195, 195, 205, 205, 208, 208, 214, 214, 229, 229, 251, 251, 256, 256, 265, 265, 283, 283, 283, 283, 286, 286, 288, 288, 295, 295, 300, 300, 308, 308, 316, 316, 327, 327, 403, 403, 415, 415, 430, 430, 450, 450, 485, 485, 493, 493, 528, 528, 534, 534, 567, 567, 580, 580, 584, 584, 586, 586, 649, 649, 661, 661, 665, 665, 684, 684, 1614, 1614, 1615, 1615, 3657, 3657, 3660, 3660, 3719, 3719, 3724, 3724], "q = (0, 0, 1/2)": [80, 80, 83, 83, 97, 97, 99, 99, 116, 116, 118, 118, 135, 135, 142, 142, 150, 150, 157, 157, 167, 167, 168, 168, 183, 183, 183, 183, 191, 191, 196, 196, 200, 200, 207, 207, 223, 223, 235, 235, 242, 242, 244, 244, 263, 263, 274, 274, 275, 275, 282, 282, 290, 290, 293, 293, 303, 303, 313, 313, 315, 315, 340, 340, 397, 397, 404, 404, 418, 418, 479, 479, 494, 494, 506, 506, 520, 520, 524, 524, 536, 536, 589, 589, 596, 596, 596, 596, 615, 615, 625, 625, 687, 687, 701, 701, 1614, 1614, 1621, 1621, 3658, 3658, 3660, 3660, 3717, 3717, 3727, 3727], "q = (1/2, 0, 1/2)": [80, 80, 85, 85, 101, 101, 104, 104, 111, 111, 126, 126, 138, 138, 146, 146, 151, 151, 152, 152, 167, 167, 168, 168, 174, 174, 178, 178, 183, 183, 193, 193, 195, 195, 219, 219, 226, 226, 231, 231, 239, 239, 241, 241, 258, 258, 264, 264, 290, 290, 292, 292, 293, 293, 299, 299, 315, 315, 320, 320, 321, 321, 328, 328, 407, 407, 410, 410, 421, 421, 463, 463, 483, 483, 501, 501, 542, 542, 543, 543, 551, 551, 555, 555, 588, 588, 602, 602, 630, 630, 655, 655, 664, 664, 665, 665, 1614, 1614, 1617, 1617, 3657, 3657, 3660, 3660, 3720, 3720, 3722, 3722], "q = (1/2, 1/2, 1/2)": [87, 87, 87, 87, 99, 99, 99, 99, 116, 116, 116, 116, 141, 141, 141, 141, 156, 156, 156, 156, 169, 169, 169, 169, 175, 175, 175, 175, 183, 183, 183, 183, 210, 210, 210, 210, 228, 228, 228, 228, 241, 241, 241, 241, 261, 261, 261, 261, 292, 292, 292, 292, 295, 295, 295, 295, 317, 317, 317, 317, 326, 326, 326, 326, 409, 409, 409, 409, 436, 436, 436, 436, 494, 494, 494, 494, 540, 540, 540, 540, 556, 556, 556, 556, 597, 597, 597, 597, 642, 642, 642, 642, 665, 665, 665, 665, 1615, 1615, 1615, 1615, 3658, 3658, 3658, 3658, 3721, 3721, 3721, 3721], "q = (1/2, 1/2, 0)": [96, 96, 96, 96, 105, 105, 105, 105, 117, 117, 117, 117, 133, 133, 133, 133, 160, 160, 160, 160, 168, 168, 168, 168, 180, 180, 180, 180, 190, 190, 190, 190, 207, 207, 207, 207, 220, 220, 220, 220, 254, 254, 254, 254, 271, 271, 271, 271, 286, 286, 286, 286, 292, 292, 292, 292, 304, 304, 304, 304, 324, 324, 324, 324, 412, 412, 412, 412, 437, 437, 437, 437, 488, 488, 488, 488, 532, 532, 532, 532, 566, 566, 566, 566, 592, 592, 592, 592, 656, 656, 656, 656, 675, 675, 675, 675, 1614, 1614, 1614, 1614, 3658, 3658, 3658, 3658, 3721, 3721, 3721, 3721]}, "dispersion_cm-1": {"(ζ, 0, 0)": {"ζ = 0": [0, 0, 0, 60, 67, 79, 87, 107, 120, 122, 127, 132, 135, 139, 140, 145, 152, "…", 3669, 3717, 3717, 3721, 3749], "ζ = 1/4*": [45, 59, 75, 77, 85, 93, 96, 108, 112, 120, 127, 136, 136, 137, 139, "…", 3665, 3717, 3719, 3720, 3737], "ζ = 1/2": [77, 77, 98, 98, 107, 107, 114, 114, 115, 115, 119, 119, 130, 130, 140, 140, 159, 159, 164, 164, 167, 167, 172, 172, 175, 175, 177, 177, 185, 185, "…", 1615, 1615, 3657, 3657, 3660, 3660, 3719, 3719, 3724, 3724]}, "(0, ζ, 0)": {"ζ = 0": [0, 0, 0, 61, 67, 79, 87, 107, 120, 122, 127, 132, 135, 139, 140, 144, 152, "…", 3664, 3717, 3717, 3749, 3759], "ζ = 1/4*": [19, 23, 45, 53, 61, 81, 86, 112, 113, 118, 128, 130, 135, 137, 144, "…", 3664, 3717, 3717, 3748, 3755], "ζ = 1/2": [37, 37, 44, 44, 84, 84, 85, 85, 120, 120, 123, 123, 138, 138, 141, 141, 155, 155, 157, 157, 167, 167, 173, 173, 177, 177, 180, 180, 186, 186, "…", 1622, 1622, 3655, 3655, 3663, 3663, 3717, 3717, 3750, 3750]}, "(0, 0, ζ)": {"ζ = 0": [0, 0, 0, 60, 67, 79, 87, 107, 120, 122, 127, 132, 135, 140, 141, 144, 152, "…", 3664, 3717, 3717, 3721, 3749], "ζ = 1/4*": [50, 57, 65, 67, 82, 87, 95, 99, 109, 125, 126, 126, 131, 144, 145, "…", 3662, 3717, 3717, 3723, 3738], "ζ = 1/2": [80, 80, 83, 83, 97, 97, 99, 99, 116, 116, 118, 118, 135, 135, 142, 142, 150, 150, 157, 157, 167, 167, 168, 168, 183, 183, 183, 183, 191, 191, "…", 1621, 1621, 3658, 3658, 3660, 3660, 3717, 3717, 3727, 3727]}}, "density_of_states": {"bin_width_cm-1": 200, "percent_of_modes": [30, 32, 20, 8, 0, 0, 0, 0, 4, 0, 0, 0, 0, 0, 0, 0, 0, 0, 7]}, "mean_frequency_cm-1": 616, "mean_frequency_by_element_cm-1": {"Li": 334, "Mn": 304, "O": 387, "H": 1685, "F": 287}, "debye_temperature_of_the_mean_frequency_K": 1181, "widest_gap_cm-1": 2032, "branch_groups": [{"branches": 96, "range_cm-1": [0, 710], "kinetic_energy_percent": {"F": 50, "H": 13, "Li": 12, "Mn": 12, "O": 12}}, {"branches": 4, "range_cm-1": [1609, 1622], "kinetic_energy_percent": {"H": 93}}, {"branches": 4, "range_cm-1": [3654, 3669], "kinetic_energy_percent": {"H": 96}}, {"branches": 4, "range_cm-1": [3716, 3759], "kinetic_energy_percent": {"H": 92}}], "zero_point_energy_meV_per_atom": 114.5, "vibrational_free_energy_meV_per_atom": {"50 K": 114, "100 K": 113, "200 K": 104, "298 K": 88, "600 K": 5, "1000 K": -156}, "vibrational_entropy_J_per_K_mol_atoms": {"50 K": 1.1, "100 K": 4.6, "200 K": 12.5, "298 K": 19.0, "600 K": 32.8, "1000 K": 44.0}, "isochoric_heat_capacity_J_per_K_mol_atoms": {"50 K": 2.7, "100 K": 8.0, "200 K": 14.6, "298 K": 17.8, "600 K": 21.2, "1000 K": 22.5}, "isochoric_specific_heat_at_298_K_J_per_g_K": 1.03, "mean_on_site_force_constant_N_per_m": {"Li": 51, "Mn": 419, "O": 600, "H": 288, "F": 123}, "rms_displacement_along_one_axis_at_298_K_Å": {"Li": 0.132, "Mn": 0.081, "O": 0.128, "H": 0.204, "F": 0.119}, "rms_displacement_along_one_axis_at_0_K_Å": {"Li": 0.092, "Mn": 0.041, "O": 0.074, "H": 0.156, "F": 0.066}, "rms_displacement_by_axis_at_298_K_Å": {"Li": {"a": 0.115, "b": 0.138, "c": 0.141}, "Mn": {"a": 0.082, "b": 0.079, "c": 0.082}, "O": {"a": 0.139, "b": 0.123, "c": 0.122}, "H": {"a": 0.211, "b": 0.197, "c": 0.204}, "F": {"a": 0.116, "b": 0.11, "c": 0.13}}}, "ground_state": {"method": "r²SCAN+U", "program": "dft", "energy_above_hull_meV_per_atom": 0, "magnetic_order": "ferromagnetic", "kind_of_order_is_decided_in_this_method": false}, "notes_on_the_results": {"notes": ["The zone's boundary is listed only where a wave doubles the cell. The softest mode there has 50% of its kinetic energy on F and 38% on Mn, and moves the atoms mostly along a.", "The forces are those of its calculated ferromagnetic order at 0 K.", "The remaining notes are on the crystal's structure and ground state.", "The magnetic order is undecided, since the lowest states are too close to rank with confidence.", "The gap depends on the order: in r²SCAN+U and on the same k-points, another state, with opposed spins and no net moment, has a gap that is 0.06 eV wider."]}, "run_times": {"this_property": ["r²SCAN+U single point, 135 runs (spin-polarised): from 19 s (36 atoms, 64 k-points) to 82 s (72 atoms, 32 k-points) on 16 vCPUs (AMD EPYC), summing to 2.0 h.", "PBEsol+U single point, 2 runs (36 atoms, 36 k-points, spin-polarised): 23 to 24 s each on 4 vCPUs (AMD EPYC).", "PBEsol+U single point (36 atoms, 100 k-points, spin-polarised): 19 s on 16 vCPUs (AMD EPYC).", "PBEsol+U search for the lowest filling of the orbitals (36 atoms, 8 k-points, spin-polarised, light settings): 75 s on 4 vCPUs (AMD EPYC).", "PBEsol+U relaxation (36 atoms, 36 k-points, spin-polarised, 8 steps): 21 s on 16 vCPUs (AMD EPYC).", "PBEsol+U single point with band energies, 3 runs (36 atoms, 100 k-points, spin-polarised): from 16 s (bands at 6 k-points) to 34 s (bands at 71 k-points) on 16 vCPUs (AMD EPYC), summing to 69 s.", "PBEsol+U DFPT permittivity and Born charges with their ground state (36 atoms, 48 k-points, further k-points of its own for the field's response, spin-polarised): 78 s on 16 vCPUs (AMD EPYC).", "phonopy, phonon spectrum and thermal properties from given force constants (36 atoms): 8 s on 4 vCPUs (AMD EPYC).", "phonopy, phonon density of states from given force constants (36 atoms): 3 s on 4 vCPUs (AMD EPYC).", "phonopy, phonon dispersion from given force constants (36 atoms): 2 s on 4 vCPUs (AMD EPYC).", "Together these used 34 vCPU-hours."]}}